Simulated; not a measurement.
{"material": "amorphous Al₉₃Ba₇ oxide", "family": "amorphous high-κ oxides", "design": {"base": "Al", "second": "Ba", "second_percent": 7, "third": null, "third_percent": 0, "fourth": null, "fourth_percent": 0, "nitrogen": 0}, "nominal_atomic_percent": {"Al": 37.73, "Ba": 2.84, "O": 59.43}, "method": "One cell of this glass, which learned potentials quenched from the melt and DFT then relaxed. One cell's values scatter about the glass's. Springs kept the hot anions from pairing. So fast a quench leaves more disorder than a real glass has, and the composition may really crystallise or unmix. VASP then calculated the cells in r²SCAN+rVV10 at one k-point, without spin. A cell counts as relaxed if no force is over 0.15 eV/Å. A learned potential proposes how the ions follow a strain or a field, and directions in which it slides are pinned. That can leave one cell's modulus a fifth too high. The moduli are Voigt's averages, an upper bound. Neighbours are counted within 1.32 times the cation's usual distance to its three nearest anions, and their means are over the cations. The mean bond length averages each kind of bond's median. The formation energy is from the elements' crystals and molecules, whose runs had their own cutoff and k-meshes, with no correction. The electrons' responses are plain r²SCAN's. The spectrum is of independent electrons on a finer mesh, with the empty bands raised by HSE06's shift. Tauc's line is fitted where α is 30,000 to 200,000 per cm, and no gap is given where it ends well below the cells' lowest transitions. The index is at 633 nm, from ε∞ in a finite field, with that spectrum's dispersion.", "check_against_measurements": {"summary": "Against measurements on dense films and bulk glasses of oxides and oxynitrides, this method's mean error, and its root-mean-square error in a change, were: density 1% low and 5% (45 cases); Young's modulus 18% low and 21% (29 cases); index 1% high and 3% (34 cases); dielectric constant κ 3% low and 37% (76 cases); Tauc gap 13% low and 23% (31 cases, and 1 with no value). Over amorphous materials of all sorts, they were 1% high and 2% for 50 bond lengths, and 1% high and 13% for 53 coordination numbers. No formation energy or thermal conductivity was compared.", "properties": {"density": {"bar": "met", "least_change_taken_as_resolved": "12%"}, "Young's modulus": {"bar": "missed, with an error in a change of 21% (23% among films), against a bar of 11% and 64% for predicting no change", "least_change_taken_as_resolved": "26%"}, "refractive index": {"bar": "missed, with an error in a change of 4.1% among films, against a bar of 3.5% and 19% for predicting no change", "least_change_taken_as_resolved": "7%"}, "dielectric constant κ": {"bar": "missed, with an error in a change of 37% (45% among films), against a bar of 15% and 90% for predicting no change", "least_change_taken_as_resolved": "57%"}, "Tauc gap": {"bar": "missed, with an error in a change of 23%, against a bar of 9% and 39% for predicting no change", "least_change_taken_as_resolved": "26%"}, "mean bond length": {"bar": "missed, with an error in a change of 2.7% among films, against a bar of 2% and 22% for predicting no change", "least_change_taken_as_resolved": "4%"}, "mean coordination number": {"bar": "missed, with an error in a change of 13% (15% among films), against a bar of 10% and 69% for predicting no change", "least_change_taken_as_resolved": "17%"}}}, "atoms_in_the_cell": {"Al": 38, "Ba": 3, "O": 60}, "density_g_per_cm3": 3.351, "youngs_modulus_gpa": 134.486, "mean_coordination": 4.78, "mean_bond_length_angstrom": 1.952, "formation_energy_ev_per_atom": -3.218, "static_dielectric_constant": 8.357, "refractive_index": 1.672, "tauc_gap_ev": 5.477, "bulk_modulus_gpa": 109.283, "shear_modulus_gpa": 51.929, "electronic_dielectric_constant": 2.753, "hse06_gap_between_levels_at_gamma_ev": 5.413, "failures": [], "structure_from_the_learned_potential": {"cubic_cell_side_angstrom": 10.6, "positions_angstrom": {"Al": [[0.422, 10.171, 8.785], [9.384, 0.355, 2.16], [3.344, 6.686, 10.42], [0.64, 0.224, 4.451], [6.718, 2.608, 9.34], [0.543, 5.979, 2.822], [9.58, 2.629, 9.212], [0.082, 5.514, 6.659], [4.936, 1.476, 4.588], [0.375, 5.523, 9.373], [8.182, 4.939, 7.748], [3.902, 8.073, 7.566], [9.94, 3.661, 1.129], [7.829, 8.967, 1.502], [9.779, 2.459, 6.104], [4.956, 6.687, 5.641], [3.038, 1.173, 2.017], [4.973, 3.67, 7.037], [5.732, 5.861, 8.656], [8.236, 5.908, 2.527], [5.348, 7.978, 3.262], [2.389, 4.248, 0.881], [2.771, 7.246, 2.364], [3.07, 9.416, 10.229], [3.048, 1.083, 7.15], [8.722, 4.578, 4.767], [3.883, 1.876, 10.047], [3.076, 10.13, 4.042], [5.595, 4.663, 4.076], [5.575, 10.449, 8.435], [8.747, 7.498, 9.214], [5.808, 8.179, 0.028], [2.689, 4.135, 8.44], [5.974, 9.565, 5.998], [1.838, 7.596, 5.161], [0.248, 8.356, 0.618], [8.411, 0.008, 8.086], [7.317, 1.612, 5.738]], "Ba": [[2.181, 3.434, 4.42], [6.949, 2.451, 1.934], [8.889, 8.268, 5.132]], "O": [[4.961, 9.444, 9.746], [0.409, 7.05, 5.943], [1.812, 0.504, 3.111], [2.044, 5.525, 10.033], [10.401, 4.169, 5.515], [1.966, 6.352, 3.848], [9.491, 9.098, 8.396], [3.465, 0.79, 5.404], [7.266, 4.851, 3.6], [5.408, 2.575, 10.473], [2.994, 7.929, 9.01], [5.37, 7.075, 7.373], [7.473, 6.238, 8.802], [9.635, 9.436, 1.205], [0.801, 4.508, 1.878], [4.544, 9.659, 7.045], [2.687, 3.148, 9.917], [8.179, 2.852, 10.195], [5.101, 4.906, 5.757], [1.287, 4.895, 7.767], [1.214, 9.45, 10.203], [3.32, 7.362, 6.044], [9.781, 2.036, 1.787], [10.191, 7.028, 10.231], [8.165, 5.548, 6.099], [5.043, 3.055, 3.768], [9.72, 5.942, 8.118], [9.63, 5.772, 3.656], [4.278, 4.852, 8.307], [1.779, 0.115, 7.848], [4.324, 0.56, 3.109], [8.351, 2.806, 4.943], [7.57, 8.345, 10.377], [9.188, 3.332, 7.641], [0.595, 1.61, 5.496], [4.279, 1.121, 8.488], [4.979, 6.294, 3.74], [3.265, 8.159, 0.873], [3.235, 0.505, 0.392], [6.546, 3.982, 8.123], [3.194, 2.951, 7.07], [9.728, 10.405, 3.801], [0.965, 7.465, 1.949], [5.928, 8.524, 1.735], [3.625, 8.504, 3.444], [1.616, 9.354, 4.908], [9.862, 0.916, 8.959], [8.049, 7.608, 2.645], [3.284, 5.738, 1.483], [5.963, 8.176, 4.953], [5.74, 2.279, 6.195], [7.034, 9.59, 7.374], [6.969, 0.947, 8.765], [8.648, 4.802, 1.316], [6.362, 0.325, 4.917], [2.902, 2.872, 1.887], [10.563, 3.855, 10.041], [8.704, 0.925, 6.564], [7.651, 0.065, 1.982], [5.128, 6.621, 10.146]]}}, "structure_relaxed_by_dft": {"cubic_cell_side_angstrom": 10.591, "positions_angstrom": {"Al": [[0.425, 10.157, 8.783], [9.375, 0.359, 2.169], [3.342, 6.678, 10.416], [0.64, 0.223, 4.455], [6.713, 2.606, 9.328], [0.54, 5.972, 2.816], [9.578, 2.625, 9.205], [0.066, 5.508, 6.651], [4.929, 1.472, 4.584], [0.376, 5.526, 9.365], [8.174, 4.933, 7.743], [3.898, 8.066, 7.558], [9.923, 3.665, 1.129], [7.819, 8.965, 1.503], [9.775, 2.457, 6.097], [4.958, 6.681, 5.631], [3.035, 1.164, 2.012], [4.963, 3.662, 7.031], [5.726, 5.855, 8.652], [8.214, 5.914, 2.524], [5.358, 7.976, 3.251], [2.382, 4.234, 0.873], [2.777, 7.234, 2.368], [3.066, 9.403, 10.22], [3.039, 1.091, 7.141], [8.717, 4.571, 4.75], [3.875, 1.872, 10.032], [3.078, 10.116, 4.041], [5.585, 4.657, 4.07], [5.573, 10.44, 8.423], [8.749, 7.481, 9.198], [5.812, 8.174, 0.022], [2.679, 4.146, 8.438], [5.971, 9.557, 5.985], [1.832, 7.588, 5.161], [0.25, 8.352, 0.624], [8.409, 0.005, 8.083], [7.314, 1.607, 5.731]], "Ba": [[2.174, 3.45, 4.409], [6.92, 2.445, 1.925], [8.874, 8.253, 5.147]], "O": [[4.958, 9.433, 9.732], [0.4, 7.046, 5.942], [1.808, 0.492, 3.107], [2.052, 5.511, 10.011], [10.391, 4.162, 5.501], [1.963, 6.341, 3.851], [9.488, 9.085, 8.385], [3.462, 0.785, 5.402], [7.258, 4.843, 3.595], [5.398, 2.578, 10.454], [2.992, 7.916, 9.004], [5.366, 7.065, 7.367], [7.462, 6.232, 8.798], [9.63, 9.43, 1.22], [0.799, 4.503, 1.87], [4.548, 9.646, 7.037], [2.676, 3.137, 9.899], [8.174, 2.856, 10.181], [5.1, 4.902, 5.753], [1.282, 4.902, 7.752], [1.214, 9.442, 10.202], [3.318, 7.348, 6.039], [9.77, 2.04, 1.789], [10.193, 7.023, 10.225], [8.173, 5.542, 6.092], [5.025, 3.052, 3.772], [9.706, 5.945, 8.119], [9.615, 5.771, 3.648], [4.28, 4.837, 8.303], [1.786, 0.113, 7.854], [4.319, 0.558, 3.107], [8.343, 2.801, 4.936], [7.576, 8.336, 10.369], [9.193, 3.334, 7.634], [0.608, 1.61, 5.504], [4.281, 1.125, 8.471], [4.98, 6.29, 3.728], [3.258, 8.148, 0.875], [3.235, 0.498, 0.386], [6.547, 3.974, 8.11], [3.184, 2.953, 7.059], [9.71, 10.401, 3.813], [0.966, 7.46, 1.955], [5.921, 8.534, 1.722], [3.626, 8.497, 3.442], [1.614, 9.343, 4.907], [9.856, 0.911, 8.961], [8.02, 7.613, 2.661], [3.279, 5.724, 1.479], [5.955, 8.168, 4.947], [5.733, 2.272, 6.191], [7.032, 9.584, 7.361], [6.968, 0.936, 8.773], [8.643, 4.821, 1.306], [6.362, 0.323, 4.907], [2.897, 2.863, 1.878], [10.554, 3.856, 10.033], [8.701, 0.932, 6.565], [7.641, 0.071, 1.979], [5.129, 6.611, 10.149]]}}, "run_times": ["melt and quench on the learned potential PET-MAD-S 1.6 (with VASP's single points, to correct its pressure), 6 runs (99 to 101 atoms): 2,718 to 7,644 s each on 4 vCPUs (AMD EPYC, Intel Xeon).", "r²SCAN+rVV10 relaxation in VASP, 6 runs (99 to 101 atoms): 227 to 1,222 s each on 16 vCPUs (AMD EPYC).", "r²SCAN response to a field in VASP, 4 runs (101 atoms): 559 to 1,292 s each on 16 vCPUs (AMD EPYC, Intel Xeon).", "r²SCAN+rVV10 force constants in VASP, 4 runs (101 atoms): 416 to 613 s each on 16 vCPUs (AMD EPYC, Intel Xeon).", "r²SCAN+rVV10 elastic constants in VASP, 6 runs (99 to 101 atoms): 611 to 1,339 s each on 16 vCPUs (AMD EPYC).", "HSE06 levels in VASP, 4 runs (101 atoms): 153 to 743 s each on 16 vCPUs (AMD EPYC).", "r²SCAN optical spectrum in VASP, 4 runs (101 atoms): 350 to 840 s each on 16 vCPUs (AMD EPYC, Intel Xeon)."]}